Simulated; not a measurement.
{"formula": "Sc4Rh5Zn", "space_group": "P4/mmm", "property": "electric field gradients and quadrupole couplings", "method": {"name": "r²SCAN", "program": "dft", "known_error": "In our tests on 74 crystals, 83 quadrupole couplings of various elements lay typically 10% from the measured ones, and within 25% four times in five, though small ones can be far off."}, "caution": "Some of these results are doubtful; see the notes after them.", "values": {"sites": null}, "structure": {"cell": {"a": 3.182, "c": 15.639}, "sites": [["Sc", "2g", 0, 0, 0.1038], ["Sc", "2g", 0, 0, 0.3117], ["Rh", "1c", 0.5, 0.5, 0], ["Rh", "2h", 0.5, 0.5, 0.2054], ["Rh", "2h", 0.5, 0.5, 0.4097], ["Zn", "1b", 0, 0, 0.5]], "relaxed_in": "r²SCAN", "starting_structure": "a calculated one from the Open Quantum Materials Database"}, "ground_state": {"method": "r²SCAN", "program": "dft", "energy_above_hull_meV_per_atom": 16, "magnetic_order": "none"}, "notes_on_the_results": {"notes": ["The gradients are for atoms at rest. Vzz is the tensor's principal value of largest size, in 10²¹ V/m², and η its asymmetry. C_Q is the size of eQVzz/h, for ⁴⁵Sc, which has spin 7/2 and Q = −220 mb (Stone, IAEA, INDC(NDS)-0833, 2021). A site's number counts its element's sites in the structure's order. None is given as a value, since a gradient at Sc didn't settle.", "At Sc1, Vzz = −0.120 along c and η = 0, so ⁴⁵Sc has C_Q = 0.638 MHz and its highest NQR line at 0.137 MHz. A coarser mesh of k-points changes it by 27%.", "The gradient at Sc2 didn't settle, since its Vzz of about +0.15 changes by 0.06 on a coarser mesh of k-points.", "Vzz at other sites: Rh1 +0.30, Rh2 +0.20, Rh3 −2.10, Zn −0.88. Vzz at Rh1 and Rh2 is unsure, since it changes much with the k-points.", "At another element's site that isn't called unsure, a coarser mesh of k-points may change the gradient by up to a quarter, or by 0.04 × 10²¹ V/m² where it is small."]}, "run_times": {"this_property": ["r²SCAN single point with electric field gradients (10 atoms, 2,592 k-points): 16 s on 16 vCPUs (AMD EPYC).", "r²SCAN single point with electric field gradients (10 atoms, 1,176 k-points): 29 s on 4 vCPUs (AMD EPYC).", "Together these used 6.2 vCPU-minutes."]}}